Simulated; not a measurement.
{"pair": "Li–Pd", "atomic_numbers": [3, 46], "series": ["Short-range repulsion between Li and another atom", "Short-range repulsion between Pd and another atom"], "about": "The energy of two neutral atoms as they're pushed together, over that of the separate atoms in the same method. It sets how an ion scatters and slows in plasma etching, sputtering and implantation. Each value is that of the lowest electronic state found with the nuclei at rest. A real collision can be too fast to stay in that state, and can eject electrons, and in a solid the neighbours change the last few eV.", "method": "All-electron calculations in PySCF, spin-unrestricted, with scalar relativity (spin-free X2C), Gaussian nuclei, density fitting and no spin–orbit coupling. The basis is Dyall's uncontracted all-electron triple-zeta one, to which we added even-tempered diffuse functions, and d and f functions in its gaps. It has no counterpoise correction. Of the functionals, r²SCAN is the main one, and only ωB97M-V has a term for dispersion.", "search": "At each distance r²SCAN searched the spins and the numbers of filled σ, π, δ and φ orbitals, in the like double-zeta basis, with real orbitals and the symmetry C2v. It moved one electron at a time, tried the neighbouring distances' configurations and orbitals, and tried opposite spins on the two atoms. The other methods ranked up to twelve of its configurations within 2 eV of its lowest, in that basis. Its own lowest few and each of theirs were then run in the triple-zeta basis, where each method gives its lowest. They all start from r²SCAN's orbitals, so they can miss a state that it puts higher or lacks, as where Hartree–Fock would part the two spins further, or slide into another of the same symmetry. No solution's stability was tested, so one may be a saddle point, and too high. For each free atom, up to eight within 2 eV were run in every method. A d-block atom was also run from every high-spin filling of its s and d orbitals, and of their hybrids. Under about 100 eV, Hartree–Fock then made a like search of its own for the pair, and gives the lower of its two results. MP2 and CCSD(T) weren't run on that search's states.", "correlated_methods": "CCSD(T) is unrestricted MP2 in the triple-zeta basis, plus the difference between CCSD(T) and MP2 in the double-zeta one, without its highest empty orbitals. For the pair it's the lowest over the configurations that are lowest in r²SCAN, ωB97M-V or MP2. A run with an amplitude over 0.6 has broken down, and isn't counted, for the pair or for an atom. CCSD(T) also needs the same Hartree–Fock determinant in both bases. So under 100 eV it isn't given where a jump in the difference between their MP2 correlation energies suggests otherwise, as at about 0.2% of points. MP2 and CCSD(T) correlate the outer 31 of the 49 electrons, and are given only at distances where a gap still lies between those and the rest. In MP2 tests of four heavy pairs that freeze shallow shells, that raised the repulsion by up to 4% at 20 to 110 eV, and by up to 16% at a few eV.", "formulas": "ZBL, Kr–C and Molière aren't calculations of this pair. They're the general screened Coulomb formulas that simulators of sputtering and implantation use, with the last two on Firsov's screening length, as in SDTrimSP's manual (Mutzke et al., report IPP 2019-02).", "numerical_checks": "A sample of 89 pairs was searched again, about twice as widely. Atoms with open d shells are the hardest to search, and there is one such atom in 39 of those pairs, and two in 14. Of the sample's 1845 distances, the second search was over 0.05 eV lower at 5 (at worst by 0.08 eV, for Mg–La at 2.2 Å, or 4% of its energy of 2.11 eV), and the first at 4 (at worst by 0.12 eV, for Br–Zr at 2 Å, or 7.1% of its energy of -1.67 eV). At 24 test geometries of 12 pairs, a much finer grid, exact integrals on the same density, and dropping fewer nearly dependent functions each moved r²SCAN's repulsion by at most 0.004 eV, and at most 0.7%.", "lab_check": "This sort of pair hasn't been checked against measurements, which we have only for pairs of noble gases. Pairs of noble gases missed our check against 26 curves of 14 pairs, which were fitted to the scattering of fast beams between 1954 and 1974, and mostly come from one review (Leonas, Sov. Phys. Usp. 15, 266 (1973)). At the middles of those curves, from 0.4 to 78 eV, r²SCAN's closest approach is off by a mean 5.4% (the mark was 5%, the signed mean is +3.7% and the worst 13%), CCSD(T)'s by 5.4% and the ZBL formula's by 9.7%. In its changes between pairs, of a mean 0.61 Å, r²SCAN is off by 21% (the mark was a third), with the right sign in 219 of the 222 over 0.1 Å.", "free_atoms_in_r²SCAN": {"Li": {"spin": 1, "highest_filled_level_eV": -3.26}, "Pd": {"spin": 0, "highest_filled_level_eV": -4.03, "spin_in_other_methods": {"Hartree–Fock": 2}}}, "energies_eV": [{"distance_Å": 0.1, "r²SCAN": 9309.6, "LDA": 9306.6, "PBE0": 9308.7, "ωB97M-V": 9310.0, "Hartree–Fock": 9310.5, "MP2": 9309.6, "CCSD(T)": 9309.4, "ZBL": 9630.9, "Kr–C": 9513.2, "Molière": 9091.2}, {"distance_Å": 0.125, "r²SCAN": 6410.2, "LDA": 6407.8, "PBE0": 6409.6, "ωB97M-V": 6410.6, "Hartree–Fock": 6411.0, "MP2": 6410.0, "CCSD(T)": 6409.7, "ZBL": 6680.1, "Kr–C": 6568.1, "Molière": 6288.1}, {"distance_Å": 0.15, "r²SCAN": 4643.8, "LDA": 4641.6, "PBE0": 4643.3, "ωB97M-V": 4644.2, "Hartree–Fock": 4644.7, "MP2": 4643.3, "CCSD(T)": 4643.1, "ZBL": 4863.9, "Kr–C": 4771.1, "Molière": 4575.1}, {"distance_Å": 0.2, "r²SCAN": 2733.4, "LDA": 2730.6, "PBE0": 2733.0, "ωB97M-V": 2734.0, "Hartree–Fock": 2735.2, "MP2": 2733.1, "CCSD(T)": 2733.0, "ZBL": 2832.2, "Kr–C": 2781.8, "Molière": 2684.3}, {"distance_Å": 0.25, "r²SCAN": 1772.1, "LDA": 1768.7, "PBE0": 1771.9, "ωB97M-V": 1772.9, "Hartree–Fock": 1775.1, "MP2": 1772.4, "CCSD(T)": 1772.3, "ZBL": 1789.1, "Kr–C": 1768.3, "Molière": 1729.9}, {"distance_Å": 0.3, "r²SCAN": 1193.2, "LDA": 1190.3, "PBE0": 1193.1, "ωB97M-V": 1193.9, "Hartree–Fock": 1195.9, "MP2": 1193.5, "CCSD(T)": 1193.3, "ZBL": 1193.2, "Kr–C": 1188.6, "Molière": 1188.6}, {"distance_Å": 0.35, "r²SCAN": 818.3, "LDA": 816.1, "PBE0": 818.4, "ωB97M-V": 818.9, "Hartree–Fock": 820.3, "MP2": 818.3, "CCSD(T)": 818.1, "ZBL": 828.2, "Kr–C": 831.0, "Molière": 854.8}, {"distance_Å": 0.4, "r²SCAN": 572.7, "LDA": 570.9, "PBE0": 572.9, "ωB97M-V": 573.3, "Hartree–Fock": 574.1, "MP2": 572.6, "CCSD(T)": 572.3, "ZBL": 593.1, "Kr–C": 598.3, "Molière": 635.7}, {"distance_Å": 0.45, "r²SCAN": 409.9, "LDA": 408.2, "PBE0": 410.1, "ωB97M-V": 410.4, "Hartree–Fock": 411.0, "MP2": 409.8, "CCSD(T)": 409.4, "ZBL": 435.5, "Kr–C": 440.9, "Molière": 484.7}, {"distance_Å": 0.5, "r²SCAN": 300.0, "LDA": 298.4, "PBE0": 300.2, "ωB97M-V": 300.6, "Hartree–Fock": 301.0, "MP2": 299.9, "CCSD(T)": 299.6, "ZBL": 326.5, "Kr–C": 331.2, "Molière": 376.5}, {"distance_Å": 0.6, "r²SCAN": 170.4, "LDA": 168.7, "PBE0": 170.6, "ωB97M-V": 171.1, "Hartree–Fock": 171.6, "MP2": 170.6, "CCSD(T)": 170.2, "ZBL": 192.9, "Kr–C": 195.7, "Molière": 236.6}, {"distance_Å": 0.7, "r²SCAN": 101.9, "LDA": 100.2, "PBE0": 102.1, "ωB97M-V": 102.6, "Hartree–Fock": 103.5, "MP2": 102.3, "CCSD(T)": 102.0, "ZBL": 119.9, "Kr–C": 121.4, "Molière": 154.2}, {"distance_Å": 0.8, "r²SCAN": 61.93, "LDA": 60.28, "PBE0": 62.16, "ωB97M-V": 62.67, "Hartree–Fock": 63.72, "MP2": 62.28, "CCSD(T)": 62.11, "ZBL": 77.47, "Kr–C": 78.17, "Molière": 103.0}, {"distance_Å": 0.9, "r²SCAN": 37.56, "LDA": 36.05, "PBE0": 37.83, "ωB97M-V": 38.27, "Hartree–Fock": 39.45, "MP2": 37.77, "CCSD(T)": 37.73, "ZBL": 51.54, "Kr–C": 51.86, "Molière": 69.98}, {"distance_Å": 1.0, "r²SCAN": 22.63, "LDA": 21.32, "PBE0": 22.94, "ωB97M-V": 23.33, "Hartree–Fock": 24.56, "MP2": 22.75, "CCSD(T)": 22.8, "ZBL": 35.1, "Kr–C": 35.22, "Molière": 48.19}, {"distance_Å": 1.1, "r²SCAN": 13.54, "LDA": 12.4, "PBE0": 13.88, "ωB97M-V": 14.22, "Hartree–Fock": 15.47, "MP2": 13.62, "CCSD(T)": 13.72, "ZBL": 24.38, "Kr–C": 24.37, "Molière": 33.53}, {"distance_Å": 1.2, "r²SCAN": 7.987, "LDA": 6.998, "PBE0": 8.34, "ωB97M-V": 8.658, "Hartree–Fock": 9.889, "MP2": 8.133, "CCSD(T)": 8.192, "ZBL": 17.21, "Kr–C": 17.11, "Molière": 23.53}, {"distance_Å": 1.3, "r²SCAN": 4.548, "LDA": 3.686, "PBE0": 4.902, "ωB97M-V": 5.197, "Hartree–Fock": 6.351, "MP2": 4.84, "CCSD(T)": 4.788, "ZBL": 12.33, "Kr–C": 12.16, "Molière": 16.63}, {"distance_Å": 1.4, "r²SCAN": 2.36, "LDA": 1.606, "PBE0": 2.709, "ωB97M-V": 2.98, "Hartree–Fock": 4.052, "MP2": 2.741, "CCSD(T)": 2.628, "ZBL": 8.95, "Kr–C": 8.728, "Molière": 11.82}, {"distance_Å": 1.5, "r²SCAN": 0.923, "LDA": 0.26, "PBE0": 1.266, "ωB97M-V": 1.515, "Hartree–Fock": 2.532, "MP2": 1.329, "CCSD(T)": 1.199, "ZBL": 6.575, "Kr–C": 6.313, "Molière": 8.45}, {"distance_Å": 1.6, "r²SCAN": -0.049, "LDA": -0.637, "PBE0": 0.294, "ωB97M-V": 0.523, "Hartree–Fock": 1.514, "MP2": 0.357, "CCSD(T)": 0.223, "ZBL": 4.884, "Kr–C": 4.596, "Molière": 6.066}, {"distance_Å": 1.8, "r²SCAN": -1.169, "LDA": -1.649, "PBE0": -0.814, "ωB97M-V": -0.615, "Hartree–Fock": 0.361, "MP2": -0.774, "CCSD(T)": -0.913, "ZBL": 2.779, "Kr–C": 2.473, "Molière": 3.161}], "closest_approach": {"about": "The turning point of a head-on collision with that energy in the centre-of-mass frame, by interpolating each method's energies.", "values": [{"energy_eV": 1, "distance_Å": {"r²SCAN": 1.494, "LDA": 1.44, "PBE0": 1.524, "ωB97M-V": 1.547, "Hartree–Fock": 1.666, "MP2": 1.53, "CCSD(T)": 1.518, "ZBL": 2.199, "Kr–C": 2.101, "Molière": 2.162}, "formulas'_errors_in_%_of_r²SCAN's_distance": {"ZBL": 47.2, "Kr–C": 40.7, "Molière": 44.8}, "of_the_methods_but_Hartree–Fock": {"spread_in_%_of_r²SCAN's_distance": 7.2, "against_ZBL": "all stop the atoms closer together"}}, {"energy_eV": 3, "distance_Å": {"r²SCAN": 1.366, "LDA": 1.328, "PBE0": 1.384, "ωB97M-V": 1.399, "Hartree–Fock": 1.465, "MP2": 1.385, "CCSD(T)": 1.379, "ZBL": 1.772, "Kr–C": 1.737, "Molière": 1.816}, "formulas'_errors_in_%_of_r²SCAN's_distance": {"ZBL": 29.7, "Kr–C": 27.2, "Molière": 33.0}, "of_the_methods_but_Hartree–Fock": {"spread_in_%_of_r²SCAN's_distance": 5.2, "against_ZBL": "all stop the atoms closer together"}}, {"energy_eV": 10, "distance_Å": {"r²SCAN": 1.158, "LDA": 1.138, "PBE0": 1.165, "ωB97M-V": 1.171, "Hartree–Fock": 1.197, "MP2": 1.16, "CCSD(T)": 1.162, "ZBL": 1.365, "Kr–C": 1.359, "Molière": 1.45}, "formulas'_errors_in_%_of_r²SCAN's_distance": {"ZBL": 17.9, "Kr–C": 17.3, "Molière": 25.2}, "of_the_methods_but_Hartree–Fock": {"spread_in_%_of_r²SCAN's_distance": 2.8, "against_ZBL": "all stop the atoms closer together"}}, {"energy_eV": 30, "distance_Å": {"r²SCAN": 0.945, "LDA": 0.935, "PBE0": 0.946, "ωB97M-V": 0.949, "Hartree–Fock": 0.958, "MP2": 0.946, "CCSD(T)": 0.946, "ZBL": 1.042, "Kr–C": 1.043, "Molière": 1.131}, "formulas'_errors_in_%_of_r²SCAN's_distance": {"ZBL": 10.4, "Kr–C": 10.4, "Molière": 19.8}, "of_the_methods_but_Hartree–Fock": {"spread_in_%_of_r²SCAN's_distance": 1.5, "against_ZBL": "all stop the atoms closer together"}}, {"energy_eV": 100, "distance_Å": {"r²SCAN": 0.704, "LDA": 0.7, "PBE0": 0.704, "ωB97M-V": 0.705, "Hartree–Fock": 0.707, "MP2": 0.704, "CCSD(T)": 0.704, "ZBL": 0.741, "Kr–C": 0.743, "Molière": 0.807}, "formulas'_errors_in_%_of_r²SCAN's_distance": {"ZBL": 5.3, "Kr–C": 5.6, "Molière": 14.7}, "of_the_methods_but_Hartree–Fock": {"spread_in_%_of_r²SCAN's_distance": 0.7, "against_ZBL": "all stop the atoms closer together"}}, {"energy_eV": 300, "distance_Å": {"r²SCAN": 0.5, "LDA": 0.4991, "PBE0": 0.5, "ωB97M-V": 0.5, "Hartree–Fock": 0.501, "MP2": 0.5, "CCSD(T)": 0.4998, "ZBL": 0.515, "Kr–C": 0.518, "Molière": 0.548}, "formulas'_errors_in_%_of_r²SCAN's_distance": {"ZBL": 3.1, "Kr–C": 3.6, "Molière": 9.5}, "of_the_methods_but_Hartree–Fock": {"spread_in_%_of_r²SCAN's_distance": 0.2, "against_ZBL": "all stop the atoms closer together"}}, {"energy_eV": 1000, "distance_Å": {"r²SCAN": 0.3231, "LDA": 0.3228, "PBE0": 0.3231, "ωB97M-V": 0.3232, "Hartree–Fock": 0.3234, "MP2": 0.3231, "CCSD(T)": 0.3231, "ZBL": 0.3236, "Kr–C": 0.3235, "Molière": 0.3255}, "formulas'_errors_in_%_of_r²SCAN's_distance": {"ZBL": 0.2, "Kr–C": 0.1, "Molière": 0.7}, "of_the_methods_but_Hartree–Fock": {"spread_in_%_of_r²SCAN's_distance": 0.1, "against_ZBL": "all stop the atoms closer together"}}, {"energy_eV": 3000, "distance_Å": {"r²SCAN": 0.1904, "LDA": 0.1903, "PBE0": 0.1903, "ωB97M-V": 0.1904, "Hartree–Fock": 0.1904, "MP2": 0.1903, "CCSD(T)": 0.1903, "ZBL": 0.1942, "Kr–C": 0.1924, "Molière": 0.1887}, "formulas'_errors_in_%_of_r²SCAN's_distance": {"ZBL": 2.0, "Kr–C": 1.1, "Molière": -0.9}, "of_the_methods_but_Hartree–Fock": {"spread_in_%_of_r²SCAN's_distance": 0.1, "against_ZBL": "all stop the atoms closer together"}}]}, "momentum_transfer_cross_section": {"about": "The classical scattering integral of 1 − cos θ over the impact area, at that energy in the centre-of-mass frame, by our own quadrature. A calculated curve counts only where it's positive, so the pair's attraction is left out. The nuclear stopping is the energy that the moving atom loses to one at rest, integrated over the impact area, and so is that area times half its loss in a head-on collision. It's for the elements' mean masses, and leaves out electronic stopping.", "values": [{"energy_eV": 100, "area_Å²": {"r²SCAN": 1.91, "LDA": 1.89, "PBE0": 1.91, "ωB97M-V": 1.92, "Hartree–Fock": 1.93, "MP2": 1.91, "CCSD(T)": 1.91, "ZBL": 2.16, "Kr–C": 2.17, "Molière": 2.58}, "formulas'_errors_in_%_of_r²SCAN's_area": {"ZBL": 13.0, "Kr–C": 13.7, "Molière": 34.9}, "nuclear_stopping": {"Li on Pd": {"energy_in_the_laboratory_eV": 107, "eV_Å²": {"r²SCAN": 23.4, "ZBL": 26.4}}, "Pd on Li": {"energy_in_the_laboratory_eV": 1633, "eV_Å²": {"r²SCAN": 359.0, "ZBL": 405.0}}}}, {"energy_eV": 300, "area_Å²": {"r²SCAN": 1.02, "LDA": 1.01, "PBE0": 1.02, "ωB97M-V": 1.02, "Hartree–Fock": 1.02, "MP2": 1.02, "CCSD(T)": 1.02, "ZBL": 1.09, "Kr–C": 1.1, "Molière": 1.27}, "formulas'_errors_in_%_of_r²SCAN's_area": {"ZBL": 7.5, "Kr–C": 8.6, "Molière": 25.4}, "nuclear_stopping": {"Li on Pd": {"energy_in_the_laboratory_eV": 320, "eV_Å²": {"r²SCAN": 37.3, "ZBL": 40.1}}, "Pd on Li": {"energy_in_the_laboratory_eV": 4900, "eV_Å²": {"r²SCAN": 573.0, "ZBL": 615.0}}}}, {"energy_eV": 1000, "area_Å²": {"r²SCAN": 0.449, "LDA": 0.448, "PBE0": 0.449, "ωB97M-V": 0.449, "Hartree–Fock": 0.449, "MP2": 0.449, "CCSD(T)": 0.449, "ZBL": 0.46, "Kr–C": 0.463, "Molière": 0.491}, "formulas'_errors_in_%_of_r²SCAN's_area": {"ZBL": 2.4, "Kr–C": 3.1, "Molière": 9.5}, "nuclear_stopping": {"Li on Pd": {"energy_in_the_laboratory_eV": 1065, "eV_Å²": {"r²SCAN": 55.0, "ZBL": 56.3}}, "Pd on Li": {"energy_in_the_laboratory_eV": 16334, "eV_Å²": {"r²SCAN": 843.0, "ZBL": 863.0}}}}, {"energy_eV": 3000, "area_Å²": {"r²SCAN": 0.179, "LDA": 0.179, "PBE0": 0.179, "ωB97M-V": 0.179, "Hartree–Fock": 0.179, "MP2": 0.179, "CCSD(T)": 0.179, "ZBL": 0.181, "Kr–C": 0.18, "Molière": 0.178}, "formulas'_errors_in_%_of_r²SCAN's_area": {"ZBL": 1.4, "Kr–C": 0.5, "Molière": -0.7}, "nuclear_stopping": {"Li on Pd": {"energy_in_the_laboratory_eV": 3196, "eV_Å²": {"r²SCAN": 65.7, "ZBL": 66.6}}, "Pd on Li": {"energy_in_the_laboratory_eV": 49003, "eV_Å²": {"r²SCAN": 1010.0, "ZBL": 1020.0}}}}]}, "electronic_states": {"about": "In r²SCAN. The screening is the energy as a share of the bare nuclei's repulsion. The spin is the excess of electrons with one spin over those with the other, or 2S. Where S² is well over S(S + 1), the determinant mixes several spin states, and its spin needn't be the true ground state's. Other methods' spins are given where their lowest configuration's differs. A dipole is positive if the second atom's end is. The next configuration's energy is over the lowest's, and is given only where one that was run lies within 1 eV. It has to differ in its numbers of σ, π, δ or φ electrons, or of doubly filled orbitals.", "values": [{"distance_Å": 0.1, "screening": 0.468, "electrons": "21 σ, 20 π, 8 δ", "spin": 1, "S²": 0.76, "highest_filled_level_eV": -3.16, "dipole_D": -0.49, "next_configuration_eV": 0.35, "starts_tried": 5}, {"distance_Å": 0.125, "screening": 0.403, "electrons": "21 σ, 20 π, 8 δ", "spin": 1, "S²": 0.76, "highest_filled_level_eV": -3.17, "dipole_D": -0.53, "next_configuration_eV": 0.41, "starts_tried": 6}, {"distance_Å": 0.15, "screening": 0.351, "electrons": "21 σ, 20 π, 8 δ", "spin": 1, "S²": 0.76, "highest_filled_level_eV": -3.17, "dipole_D": -0.57, "next_configuration_eV": 0.44, "starts_tried": 6}, {"distance_Å": 0.2, "screening": 0.275, "electrons": "21 σ, 20 π, 8 δ", "spin": 1, "S²": 0.76, "highest_filled_level_eV": -3.19, "dipole_D": -0.55, "next_configuration_eV": 0.5, "starts_tried": 6}, {"distance_Å": 0.25, "screening": 0.223, "electrons": "21 σ, 20 π, 8 δ", "spin": 1, "S²": 0.75, "highest_filled_level_eV": -3.28, "dipole_D": -0.46, "next_configuration_eV": 0.75, "starts_tried": 6}, {"distance_Å": 0.3, "screening": 0.18, "electrons": "21 σ, 20 π, 8 δ", "spin": 1, "S²": 0.75, "highest_filled_level_eV": -3.39, "dipole_D": -0.38, "starts_tried": 6}, {"distance_Å": 0.35, "screening": 0.144, "electrons": "21 σ, 20 π, 8 δ", "spin": 1, "S²": 0.75, "highest_filled_level_eV": -3.46, "dipole_D": -0.35, "starts_tried": 6}, {"distance_Å": 0.4, "screening": 0.115, "electrons": "21 σ, 20 π, 8 δ", "spin": 1, "S²": 0.75, "highest_filled_level_eV": -3.49, "dipole_D": -0.35, "starts_tried": 6}, {"distance_Å": 0.45, "screening": 0.0928, "electrons": "21 σ, 20 π, 8 δ", "spin": 1, "S²": 0.75, "highest_filled_level_eV": -3.52, "dipole_D": -0.39, "starts_tried": 6}, {"distance_Å": 0.5, "screening": 0.0755, "electrons": "21 σ, 20 π, 8 δ", "spin": 1, "S²": 0.75, "highest_filled_level_eV": -3.55, "dipole_D": -0.45, "starts_tried": 6}, {"distance_Å": 0.6, "screening": 0.0515, "electrons": "21 σ, 20 π, 8 δ", "spin": 1, "S²": 0.75, "highest_filled_level_eV": -3.62, "dipole_D": -0.7, "starts_tried": 6}, {"distance_Å": 0.7, "screening": 0.0359, "electrons": "21 σ, 20 π, 8 δ", "spin": 1, "S²": 0.75, "highest_filled_level_eV": -3.67, "dipole_D": -1.25, "starts_tried": 6}, {"distance_Å": 0.8, "screening": 0.0249, "electrons": "21 σ, 20 π, 8 δ", "spin": 1, "S²": 0.75, "highest_filled_level_eV": -3.67, "dipole_D": -2.05, "starts_tried": 6}, {"distance_Å": 0.9, "screening": 0.017, "electrons": "21 σ, 20 π, 8 δ", "spin": 1, "S²": 0.75, "highest_filled_level_eV": -3.65, "dipole_D": -2.75, "starts_tried": 6}, {"distance_Å": 1.0, "screening": 0.0114, "electrons": "21 σ, 20 π, 8 δ", "spin": 1, "S²": 0.75, "highest_filled_level_eV": -3.71, "dipole_D": -3.06, "starts_tried": 6}, {"distance_Å": 1.1, "screening": 0.00749, "electrons": "21 σ, 20 π, 8 δ", "spin": 1, "S²": 0.75, "highest_filled_level_eV": -3.82, "dipole_D": -3.06, "starts_tried": 6}, {"distance_Å": 1.2, "screening": 0.00482, "electrons": "21 σ, 20 π, 8 δ", "spin": 1, "S²": 0.75, "highest_filled_level_eV": -3.93, "dipole_D": -2.94, "starts_tried": 8}, {"distance_Å": 1.3, "screening": 0.00298, "electrons": "21 σ, 20 π, 8 δ", "spin": 1, "S²": 0.75, "highest_filled_level_eV": -4.02, "dipole_D": -2.8, "starts_tried": 8}, {"distance_Å": 1.4, "screening": 0.00166, "electrons": "21 σ, 20 π, 8 δ", "spin": 1, "S²": 0.76, "highest_filled_level_eV": -4.08, "dipole_D": -2.71, "starts_tried": 9}, {"distance_Å": 1.5, "screening": 0.000697, "electrons": "21 σ, 20 π, 8 δ", "spin": 1, "S²": 0.76, "highest_filled_level_eV": -4.12, "dipole_D": -2.69, "starts_tried": 13}, {"distance_Å": 1.6, "screening": -3.93e-05, "electrons": "21 σ, 20 π, 8 δ", "spin": 1, "S²": 0.77, "highest_filled_level_eV": -4.15, "dipole_D": -2.76, "starts_tried": 13}, {"distance_Å": 1.8, "screening": -0.00106, "electrons": "21 σ, 20 π, 8 δ", "spin": 1, "S²": 0.77, "highest_filled_level_eV": -4.13, "dipole_D": -3.12, "starts_tried": 13}]}, "convergence_with_the_basis": [{"distance_Å": 0.2, "r²SCAN_eV": {"double_zeta": 2739.9, "triple_zeta": 2733.4, "quadruple_zeta": 2731.9}, "triple_over_quadruple_in_%": 0.1}, {"distance_Å": 0.5, "r²SCAN_eV": {"double_zeta": 301.3, "triple_zeta": 300.0, "quadruple_zeta": 299.8}, "triple_over_quadruple_in_%": 0.1}, {"distance_Å": 0.9, "r²SCAN_eV": {"double_zeta": 38.08, "triple_zeta": 37.56, "quadruple_zeta": 37.5}, "triple_over_quadruple_in_%": 0.2}, {"distance_Å": 1.4, "r²SCAN_eV": {"double_zeta": 2.466, "triple_zeta": 2.36, "quadruple_zeta": 2.35}, "triple_over_quadruple_in_%": 0.5}], "against_VASP": {"about": "How close VASP's PAW files can come. These are other runs than those above: r²SCAN without spin and with Fermi smearing of 0.3 eV, for the pair and its atoms, so that both codes treat spin and occupations alike. The values are free energies. VASP had its PBE-made files, a cubic box of 11 Å and the stated cutoff. Its error is against PySCF with all electrons, and includes those of its frozen cores, its overlapping spheres, its cutoff and its box, and that of PySCF's basis. The box's reached 3.5% in tests with Cs, at 3 eV. VASP's error is given as a percentage only where the all-electron repulsion is over 3 eV. A null is a run that didn't converge or finish, as VASP's may not where its spheres overlap far.", "values": [{"distance_Å": 0.6, "all_electrons_eV": 170.8, "VASP_eV": {"Li and Pd at 400 eV": 40.14, "Li_sv and Pd_pv at 500 eV": 86.88, "Li_AE_GW and Pd_sv_GW at 900 eV": 224.3}, "error_in_%": {"Li and Pd at 400 eV": -76.5, "Li_sv and Pd_pv at 500 eV": -49.1, "Li_AE_GW and Pd_sv_GW at 900 eV": 31.4}}, {"distance_Å": 0.7, "all_electrons_eV": 102.2, "VASP_eV": {"Li and Pd at 400 eV": 21.37, "Li_sv and Pd_pv at 500 eV": -1.739, "Li_AE_GW and Pd_sv_GW at 900 eV": 123.2}, "error_in_%": {"Li and Pd at 400 eV": -79.1, "Li_sv and Pd_pv at 500 eV": -101.7, "Li_AE_GW and Pd_sv_GW at 900 eV": 20.5}}, {"distance_Å": 0.8, "all_electrons_eV": 62.34, "VASP_eV": {"Li and Pd at 400 eV": 11.39, "Li_sv and Pd_pv at 500 eV": -41.07, "Li_AE_GW and Pd_sv_GW at 900 eV": 68.15}, "error_in_%": {"Li and Pd at 400 eV": -81.7, "Li_sv and Pd_pv at 500 eV": -165.9, "Li_AE_GW and Pd_sv_GW at 900 eV": 9.3}}, {"distance_Å": 0.9, "all_electrons_eV": 37.99, "VASP_eV": {"Li and Pd at 400 eV": 6.612, "Li_sv and Pd_pv at 500 eV": -41.69, "Li_AE_GW and Pd_sv_GW at 900 eV": 39.51}, "error_in_%": {"Li and Pd at 400 eV": -82.6, "Li_sv and Pd_pv at 500 eV": -209.7, "Li_AE_GW and Pd_sv_GW at 900 eV": 4.0}}, {"distance_Å": 1.0, "all_electrons_eV": 23.05, "VASP_eV": {"Li and Pd at 400 eV": 4.632, "Li_sv and Pd_pv at 500 eV": -22.5, "Li_AE_GW and Pd_sv_GW at 900 eV": 23.67}, "error_in_%": {"Li and Pd at 400 eV": -79.9, "Li_sv and Pd_pv at 500 eV": -197.6, "Li_AE_GW and Pd_sv_GW at 900 eV": 2.7}}, {"distance_Å": 1.1, "all_electrons_eV": 13.9, "VASP_eV": {"Li and Pd at 400 eV": 3.78, "Li_sv and Pd_pv at 500 eV": -3.511, "Li_AE_GW and Pd_sv_GW at 900 eV": 14.23}, "error_in_%": {"Li and Pd at 400 eV": -72.8, "Li_sv and Pd_pv at 500 eV": -125.3, "Li_AE_GW and Pd_sv_GW at 900 eV": 2.4}}, {"distance_Å": 1.2, "all_electrons_eV": 8.279, "VASP_eV": {"Li and Pd at 400 eV": 3.108, "Li_sv and Pd_pv at 500 eV": 5.59, "Li_AE_GW and Pd_sv_GW at 900 eV": 8.487}, "error_in_%": {"Li and Pd at 400 eV": -62.5, "Li_sv and Pd_pv at 500 eV": -32.5, "Li_AE_GW and Pd_sv_GW at 900 eV": 2.5}}, {"distance_Å": 1.3, "all_electrons_eV": 4.788, "VASP_eV": {"Li and Pd at 400 eV": 2.325, "Li_sv and Pd_pv at 500 eV": 5.436, "Li_AE_GW and Pd_sv_GW at 900 eV": 4.936}, "error_in_%": {"Li and Pd at 400 eV": -51.4, "Li_sv and Pd_pv at 500 eV": 13.5, "Li_AE_GW and Pd_sv_GW at 900 eV": 3.1}}, {"distance_Å": 1.4, "all_electrons_eV": 2.569, "VASP_eV": {"Li and Pd at 400 eV": 1.472, "Li_sv and Pd_pv at 500 eV": 3.36, "Li_AE_GW and Pd_sv_GW at 900 eV": 2.675}}, {"distance_Å": 1.5, "all_electrons_eV": 1.116, "VASP_eV": {"Li and Pd at 400 eV": 0.653, "Li_sv and Pd_pv at 500 eV": 1.609, "Li_AE_GW and Pd_sv_GW at 900 eV": 1.187}}, {"distance_Å": 1.6, "all_electrons_eV": 0.135, "VASP_eV": {"Li and Pd at 400 eV": -0.057, "Li_sv and Pd_pv at 500 eV": 0.37, "Li_AE_GW and Pd_sv_GW at 900 eV": 0.18}}, {"distance_Å": 1.8, "all_electrons_eV": -1.013, "VASP_eV": {"Li and Pd at 400 eV": -1.054, "Li_sv and Pd_pv at 500 eV": -0.978, "Li_AE_GW and Pd_sv_GW at 900 eV": -0.996}}]}, "run_times": ["a free atom's levels in PySCF, in r²SCAN and then Hartree–Fock, to choose its frozen core, 2 runs (1 atoms): 3 to 4 s each on 16 vCPUs (AMD EPYC).", "all-electron runs of a free atom in PySCF: a search of its configurations in r²SCAN, and then LDA, PBE0, ωB97M-V, Hartree–Fock, MP2 and CCSD(T), 2 runs (1 atoms): 7 to 82 s each on 16 vCPUs (AMD EPYC).", "all-electron runs of the pair at each distance in PySCF: a search of its configurations in r²SCAN, and then LDA, PBE0, ωB97M-V, Hartree–Fock, MP2 and CCSD(T) (2 atoms): 1,202 s on 32 vCPUs (AMD EPYC).", "a search of the pair's configurations, in all-electron Hartree–Fock in PySCF (2 atoms): 299 s on 16 vCPUs (AMD EPYC).", "all-electron runs of a free atom in PySCF, from each high-spin filling of its s and d orbitals: r²SCAN, LDA, PBE0, ωB97M-V, Hartree–Fock, MP2 and CCSD(T) (1 atoms): 130 s on 16 vCPUs (AMD EPYC).", "all-electron r²SCAN single points without spin in PySCF, of the pair and its atoms (2 atoms): 53 s on 16 vCPUs (AMD EPYC)."]}